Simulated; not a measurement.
{"formula": "Ba3Al2Si2", "space_group": "Immm", "property": "surface energy and work function", "of": {"face": "(0 1 1)", "terminations": ["Ba, with Si at 0.91 Å beneath it as cut", "Ba, with Ba at 0.92 Å and Si at 1.83 Å beneath it as cut"]}, "method": {"name": "r²SCAN on a slab", "program": "dft", "known_error": "In our r²SCAN tests, work functions were 0.2 eV too low on average and up to 0.7 (37 faces of 16 crystals), and five elements' mean surface energies within 21% of measurement; compounds' are untested."}, "notes": ["The surface stress is rough: in our test on one face of a metal, it went from 0.8 to 1.9 N/m with the mesh and the thickness.", "The slab's two sides differ, so its energy and stress are their means, and any pair of numbers is in the order of the terminations.", "The slab is bare and stoichiometric. A learned potential (PET-OMat) chose its cut and starting positions, from which r²SCAN relaxed it, with its middle held. A reconstruction may have been missed, and no other thickness was tried."], "caution": "The crystal's structure or ground state is in some doubt; see the notes after the results.", "values": {"mean_surface_energy_J_per_m2": 0.79, "work_function_eV": [2.13, 2.46], "mean_tensile_surface_stress_averaged_over_directions_N_per_m": 0.8, "outer_atoms_move_out_from_slab_middle_A": [{"Ba": -0.19}, {"Ba": -0.18}]}, "structure": {"cell": {"a": 4.309, "b": 5.149, "c": 19.971}, "sites": [["Ba", "2a", 0, 0, 0], ["Ba", "4j", 0.5, 0, 0.1846], ["Al", "4i", 0, 0, 0.4348], ["Si", "4j", 0.5, 0, 0.3667]], "relaxed_in": "r²SCAN", "starting_structure": "a measured one from the Crystallography Open Database", "slab": {"atoms": 21, "thickness_A": 15.0, "surface_cell": {"a": 4.31, "b": 10.53, "gamma": 78.2}}}, "ground_state": {"method": "r²SCAN", "program": "dft", "energy_above_hull_meV_per_atom": 0, "magnetic_order": "none"}, "notes_on_the_results": {"notes": ["The cut breaks 13.5 Ba–Al (3.51 to 3.60 Å), 13.5 Ba–Si (3.51 to 3.70 Å) and 9.0 Ba–Ba (4.25 to 4.27 Å) bonds per nm², for the two new faces together.", "Another cut of this face gives 0.78 J/m².", "The remaining notes are on the crystal's structure and ground state.", "Its volume ends 6% larger than in the measured structure from which it began, which is beyond the usual error."]}, "run_times": {"this_property": ["The learned potential PET-OMat, first guess at the structure, which DFT may not use (7 atoms): 12 s on 4 vCPUs (AMD EPYC).", "The learned potential PET-OMat, screening and relaxations of candidate slabs, 3 runs (at most 112 atoms): from 31 s (1 face) to 1.9 min (13 faces) on 16 vCPUs, summing to 3.0 min.", "r²SCAN relaxation in a fixed cell, 4 runs (cell with vacuum): from 12 s (14 atoms, 63 k-points, 4 steps) to 58 s (21 atoms, 36 k-points, 5 steps) on 16 vCPUs (AMD EPYC), summing to 2.5 min.", "r²SCAN single point, 8 runs: from 14 s (14 atoms, 143 k-points, cell with vacuum) to 77 s (21 atoms, 78 k-points, cell with vacuum) on 16 vCPUs (AMD EPYC), summing to 4.9 min.", "Together these used 2.8 vCPU-hours.", "These runs were for 4 cuts of its faces together."]}}